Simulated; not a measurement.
{"material": "Al₀.₆₈₇₅Ga₀.₃₁₂₅N/In₀.₀₆₂₅Al₀.₉₃₇₅N on AlN(0001)", "family": "junctions of wurtzite nitrides and oxides", "design": {"substrate": "AlN", "face": "0001", "first": "Al0.6875Ga0.3125N", "second": "In0.0625Al0.9375N"}, "junction": "Al₀.₆₈₇₅Ga₀.₃₁₂₅N/In₀.₀₆₂₅Al₀.₉₃₇₅N on AlN(0001)", "substrate": "AlN", "face": "0001", "method": "VASP. Each layer is strained to the substrate's lattice and relaxed in r²SCAN+rVV10. Its band edges are HSE06's, plus the shift that spin–orbit coupling gives the valence edge in r²SCAN. A superlattice of the two, relaxed in r²SCAN, lines them up. An alloy's conduction edge is the centre of its lowest unfolded valley.", "check_against_measurements": {"summary": "Against ten measured wurtzite junctions, all with GaN or ZnO as one side, changes in the barrier for holes were worse than predicting none. That comes from ScAlN on GaN, which missed a second-hand value (Jin et al., 2020, as quoted by Lonergan et al., 2026) by 0.79 eV. Our DFT code gives the same barrier within 0.01, and the cause is unchecked. Scandium was left out of these rules after that was seen. The other nine missed by 0.07 on average, where their measured barriers average only 0.11 and none is over 0.25, so they miss the bar too. Of four barriers for electrons, two came out at about half the measured value, and one at over twice it. Larger barriers are unchecked, and the gaps weren't scored.", "properties": {"barrier for electrons": {"bar": "missed, with only four measured junctions against the six needed, which were 0.18 eV off on barriers that average 0.33", "least_change_taken_as_resolved": "0.35 eV"}, "barrier for holes": {"bar": "missed, with an error in a change of 0.25 eV, or 0.09 without one junction with scandium, where predicting no change has 0.17 and the bar is half of that", "least_change_taken_as_resolved": "0.35 eV"}}, "failed": {"barrier for holes, counting one junction with scandium, which was then left out of the family": "an error in a change of 0.25 eV, against a bar of 0.09 and 0.17 for predicting no change"}}, "limits": "The atoms are at rest and the interfaces abrupt. Each layer is taken as coherent and uniform, whether or not it could be grown so. This method's gaps are mostly too small, by up to about 0.3 eV in cubic III–V compounds, 0.5 in cubic II–VI ones and 0.9 in ZnO, so it can close a narrow gap that is really open. On this polar face the layers' polarisation gives them fields. The barriers are the steps at the interfaces, without those. An alloy's small cell can split its top valence bands without any strain, which lifts its valence edge. The small cell also mixes the valleys, so the conduction edge can lie 0.3 eV above the cell's lowest level, and is then uncertain by about 0.1. The line-up is the mean over two cuts of the alloy's cell, of which the first is shown.", "definition": "A barrier is the step in energy that a carrier meets in passing from the first layer into the second, as the mean of the superlattice's two interfaces. For electrons it is the second layer's conduction edge less the first's, and for holes the first layer's valence edge less the second's.", "barriers_eV": {"HSE06": {"electrons": 0.091, "holes": 0.099}, "HSE06 with spin–orbit coupling": {"electrons": 0.091, "holes": 0.086}}, "alignment_as_calculated": "of type I, with both carriers in the first layer, though its smaller barrier is near enough to zero for the method's error to change the type", "fields_along_0001_in_the_superlattices_layers_MV_per_cm": [-1.0, 0.6], "first_layer": {"material": "Al0.6875Ga0.3125N", "cell": "one special quasirandom structure of 32 atoms", "unstrained_a_by_Vegards_law_A": 3.127, "mean_strain_in_plane_percent": -0.8, "strain_along_growth_axis_percent": 0.57, "mean_tensile_stress_in_plane_GPa": -3.7, "mean_bond_lengths_A": {"Al–N": 1.884, "Ga–N": 1.934}, "band_gap_eV": {"HSE06": 4.799, "HSE06 with spin–orbit coupling": 4.797}, "HSE06_valleys_above_conduction_edge_eV": {"Γ": [0.0], "U": [1.1, 1.11, 1.1], "K": [1.39], "M": [1.96, 2.02, 1.96]}, "r2SCAN_splitting_of_top_two_valence_bands_by_strain_and_the_cells_low_symmetry_eV": 0.019, "structure_before_relaxing": {"cell_A": [[6.204, 0.0, 0.0], [-3.102, 5.373, 0.0], [0.0, 0.0, 10.121]], "symbols": ["Al", "N", "Al", "N", "Al", "N", "Ga", "N", "Al", "N", "Al", "N", "Al", "N", "Ga", "N", "Al", "N", "Ga", "N", "Al", "N", "Ga", "N", "Ga", "N", "Al", "N", "Al", "N", "Al", "N"], "positions_A": [[-0.0, 1.791, 1.265], [-0.0, 1.791, 3.163], [1.551, 0.895, 3.795], [1.551, 0.895, 0.633], [-0.0, 1.791, 6.325], [-0.0, 1.791, 8.223], [1.551, 0.895, 8.856], [1.551, 0.895, 5.693], [-1.551, 4.477, 1.265], [-1.551, 4.477, 3.163], [-0.0, 3.582, 3.795], [-0.0, 3.582, 0.633], [-1.551, 4.477, 6.325], [-1.551, 4.477, 8.223], [-0.0, 3.582, 8.856], [-0.0, 3.582, 5.693], [3.102, 1.791, 1.265], [3.102, 1.791, 3.163], [4.653, 0.895, 3.795], [4.653, 0.895, 0.633], [3.102, 1.791, 6.325], [3.102, 1.791, 8.223], [4.653, 0.895, 8.856], [4.653, 0.895, 5.693], [1.551, 4.477, 1.265], [1.551, 4.477, 3.163], [3.102, 3.582, 3.795], [3.102, 3.582, 0.633], [1.551, 4.477, 6.325], [1.551, 4.477, 8.223], [3.102, 3.582, 8.856], [3.102, 3.582, 5.693]]}, "structure_after_relaxing": {"cell_A": [[6.204, 0.0, 0.0], [-3.102, 5.373, 0.0], [0.0, 0.0, 10.129]], "symbols": ["Al", "N", "Al", "N", "Al", "N", "Ga", "N", "Al", "N", "Al", "N", "Al", "N", "Ga", "N", "Al", "N", "Ga", "N", "Al", "N", "Ga", "N", "Ga", "N", "Al", "N", "Al", "N", "Al", "N"], "positions_A": [[0.004, 1.792, 1.281], [0.033, 1.812, 3.172], [1.553, 0.895, 3.788], [1.551, 0.893, 0.696], [0.008, 1.793, 6.298], [0.006, 1.79, 8.177], [1.551, 0.892, 8.864], [1.554, 0.895, 5.687], [-1.556, 4.474, 1.279], [-1.554, 4.476, 3.183], [-0.007, 3.581, 3.801], [-0.036, 3.563, 0.673], [-1.554, 4.478, 6.296], [-1.586, 4.461, 8.188], [-0.005, 3.582, 8.852], [-0.002, 3.583, 5.697], [3.099, 1.799, 1.268], [3.068, 1.815, 3.16], [4.65, 0.903, 3.81], [4.655, 0.934, 0.679], [3.094, 1.796, 6.312], [3.096, 1.83, 8.2], [4.653, 0.898, 8.85], [4.65, 0.896, 5.758], [1.558, 4.471, 1.275], [1.553, 4.438, 3.221], [3.108, 3.579, 3.804], [3.141, 3.563, 0.614], [1.553, 4.468, 6.309], [1.584, 4.455, 8.205], [3.106, 3.581, 8.846], [3.104, 3.58, 5.693]]}}, "second_layer": {"material": "In0.0625Al0.9375N", "cell": "one special quasirandom structure of 32 atoms", "unstrained_a_by_Vegards_law_A": 3.129, "mean_strain_in_plane_percent": -0.86, "strain_along_growth_axis_percent": 0.61, "mean_tensile_stress_in_plane_GPa": -4.1, "mean_bond_lengths_A": {"Al–N": 1.887, "In–N": 2.075}, "band_gap_eV": {"HSE06": 4.989, "HSE06 with spin–orbit coupling": 4.974}, "HSE06_valleys_above_conduction_edge_eV": {"Γ": [0.0], "U": [0.98, 0.98, 0.98], "K": [1.11], "M": [1.83, 1.83, 1.83]}, "r2SCAN_splitting_of_top_two_valence_bands_by_strain_and_the_cells_low_symmetry_eV": 0.031, "structure_before_relaxing": {"cell_A": [[6.204, 0.0, 0.0], [-3.102, 5.373, 0.0], [0.0, 0.0, 10.086]], "symbols": ["In", "N", "Al", "N", "Al", "N", "Al", "N", "Al", "N", "Al", "N", "Al", "N", "Al", "N", "Al", "N", "Al", "N", "Al", "N", "Al", "N", "Al", "N", "Al", "N", "Al", "N", "Al", "N"], "positions_A": [[-0.0, 1.791, 1.261], [-0.0, 1.791, 3.152], [1.551, 0.895, 3.782], [1.551, 0.895, 0.63], [-0.0, 1.791, 6.304], [-0.0, 1.791, 8.195], [1.551, 0.895, 8.826], [1.551, 0.895, 5.674], [-1.551, 4.477, 1.261], [-1.551, 4.477, 3.152], [-0.0, 3.582, 3.782], [-0.0, 3.582, 0.63], [-1.551, 4.477, 6.304], [-1.551, 4.477, 8.195], [-0.0, 3.582, 8.826], [-0.0, 3.582, 5.674], [3.102, 1.791, 1.261], [3.102, 1.791, 3.152], [4.653, 0.895, 3.782], [4.653, 0.895, 0.63], [3.102, 1.791, 6.304], [3.102, 1.791, 8.195], [4.653, 0.895, 8.826], [4.653, 0.895, 5.674], [1.551, 4.477, 1.261], [1.551, 4.477, 3.152], [3.102, 3.582, 3.782], [3.102, 3.582, 0.63], [1.551, 4.477, 6.304], [1.551, 4.477, 8.195], [3.102, 3.582, 8.826], [3.102, 3.582, 5.674]]}, "structure_after_relaxing": {"cell_A": [[6.204, 0.0, 0.0], [-3.102, 5.373, 0.0], [0.0, 0.0, 10.095]], "symbols": ["In", "N", "Al", "N", "Al", "N", "Al", "N", "Al", "N", "Al", "N", "Al", "N", "Al", "N", "Al", "N", "Al", "N", "Al", "N", "Al", "N", "Al", "N", "Al", "N", "Al", "N", "Al", "N"], "positions_A": [[-0.0, 1.791, 1.289], [-0.0, 1.791, 3.398], [1.572, 0.883, 3.831], [1.671, 0.826, 0.558], [0.0, 1.791, 6.292], [-0.0, 1.791, 8.209], [1.566, 0.887, 8.778], [1.564, 0.888, 5.72], [-1.54, 4.483, 1.237], [-1.545, 4.481, 3.16], [0.0, 3.606, 3.831], [0.0, 3.721, 0.558], [-1.559, 4.473, 6.305], [-1.564, 4.47, 8.189], [0.0, 3.599, 8.778], [-0.0, 3.597, 5.72], [3.102, 1.779, 1.237], [3.102, 1.784, 3.16], [4.632, 0.883, 3.831], [4.533, 0.826, 0.558], [3.102, 1.801, 6.305], [3.102, 1.806, 8.189], [4.638, 0.887, 8.778], [4.64, 0.888, 5.72], [1.54, 4.483, 1.237], [1.545, 4.481, 3.16], [3.102, 3.582, 3.762], [3.102, 3.582, 0.648], [1.559, 4.473, 6.305], [1.564, 4.47, 8.189], [3.102, 3.582, 8.821], [3.102, 3.582, 5.666]]}}, "superlattice_before_relaxing": {"cell_A": [[6.204, 0.0, 0.0], [-3.102, 5.373, 0.0], [0.0, 0.0, 30.336]], "symbols": ["Al", "N", "Al", "N", "Al", "N", "Ga", "N", "Al", "N", "Al", "N", "Al", "N", "Ga", "N", "Al", "N", "Ga", "N", "Al", "N", "Ga", "N", "Ga", "N", "Al", "N", "Al", "N", "Al", "N", "Al", "N", "Al", "N", "Al", "N", "Al", "N", "Al", "N", "Ga", "N", "Ga", "N", "Al", "N", "In", "N", "Al", "N", "Al", "N", "Al", "N", "Al", "N", "Al", "N", "Al", "N", "Al", "N", "Al", "N", "Al", "N", "Al", "N", "Al", "N", "Al", "N", "Al", "N", "Al", "N", "Al", "N", "In", "N", "Al", "N", "Al", "N", "Al", "N", "Al", "N", "Al", "N", "Al", "N", "Al", "N"], "positions_A": [[0.004, 1.792, 1.281], [0.033, 1.812, 3.172], [1.553, 0.895, 3.788], [1.551, 0.893, 0.696], [0.008, 1.793, 6.298], [0.006, 1.79, 8.177], [1.551, 0.892, 8.864], [1.554, 0.895, 5.687], [-1.556, 4.474, 1.279], [-1.554, 4.476, 3.183], [-0.007, 3.581, 3.801], [-0.036, 3.563, 0.673], [-1.554, 4.478, 6.296], [-1.586, 4.461, 8.188], [-0.005, 3.582, 8.852], [-0.002, 3.583, 5.697], [3.099, 1.799, 1.268], [3.068, 1.815, 3.16], [4.65, 0.903, 3.81], [4.655, 0.934, 0.679], [3.094, 1.796, 6.312], [3.096, 1.83, 8.2], [4.653, 0.898, 8.85], [4.65, 0.896, 5.758], [1.558, 4.471, 1.275], [1.553, 4.438, 3.221], [3.108, 3.579, 3.804], [3.141, 3.563, 0.614], [1.553, 4.468, 6.309], [1.584, 4.455, 8.205], [3.106, 3.581, 8.846], [3.104, 3.58, 5.693], [0.004, 1.792, 11.411], [0.033, 1.812, 13.301], [1.553, 0.895, 13.918], [1.551, 0.893, 10.826], [-1.556, 4.474, 11.408], [-1.554, 4.476, 13.312], [-0.007, 3.581, 13.93], [-0.036, 3.563, 10.803], [3.099, 1.799, 11.397], [3.068, 1.815, 13.289], [4.65, 0.903, 13.939], [4.655, 0.934, 10.808], [1.558, 4.471, 11.405], [1.553, 4.438, 13.35], [3.108, 3.579, 13.933], [3.141, 3.563, 10.744], [-0.0, 1.791, 16.483], [-0.0, 1.791, 18.592], [1.572, 0.883, 19.025], [1.671, 0.826, 15.752], [-0.0, 1.791, 21.486], [-0.0, 1.791, 23.403], [1.566, 0.887, 23.972], [1.564, 0.888, 20.914], [-1.54, 4.483, 16.431], [-1.545, 4.481, 18.354], [-0.0, 3.606, 19.025], [-0.0, 3.721, 15.752], [-1.559, 4.473, 21.499], [-1.564, 4.47, 23.383], [-0.0, 3.599, 23.972], [0.0, 3.597, 20.914], [3.102, 1.779, 16.431], [3.102, 1.784, 18.354], [4.632, 0.883, 19.025], [4.533, 0.826, 15.752], [3.102, 1.801, 21.499], [3.102, 1.806, 23.383], [4.638, 0.887, 23.972], [4.64, 0.888, 20.914], [1.54, 4.483, 16.431], [1.545, 4.481, 18.354], [3.102, 3.582, 18.956], [3.102, 3.582, 15.842], [1.559, 4.473, 21.499], [1.564, 4.47, 23.383], [3.102, 3.582, 24.015], [3.102, 3.582, 20.86], [-0.0, 1.791, 26.578], [-0.0, 1.791, 28.687], [1.572, 0.883, 29.12], [1.671, 0.826, 25.847], [-1.54, 4.483, 26.526], [-1.545, 4.481, 28.449], [-0.0, 3.606, 29.12], [-0.0, 3.721, 25.847], [3.102, 1.779, 26.526], [3.102, 1.784, 28.449], [4.632, 0.883, 29.12], [4.533, 0.826, 25.847], [1.54, 4.483, 26.526], [1.545, 4.481, 28.449], [3.102, 3.582, 29.051], [3.102, 3.582, 25.937]]}, "superlattice_after_relaxing": {"cell_A": [[6.204, 0.0, 0.0], [-3.102, 5.373, 0.0], [0.0, 0.0, 30.336]], "symbols": ["Al", "N", "Al", "N", "Al", "N", "Ga", "N", "Al", "N", "Al", "N", "Al", "N", "Ga", "N", "Al", "N", "Ga", "N", "Al", "N", "Ga", "N", "Ga", "N", "Al", "N", "Al", "N", "Al", "N", "Al", "N", "Al", "N", "Al", "N", "Al", "N", "Al", "N", "Ga", "N", "Ga", "N", "Al", "N", "In", "N", "Al", "N", "Al", "N", "Al", "N", "Al", "N", "Al", "N", "Al", "N", "Al", "N", "Al", "N", "Al", "N", "Al", "N", "Al", "N", "Al", "N", "Al", "N", "Al", "N", "Al", "N", "In", "N", "Al", "N", "Al", "N", "Al", "N", "Al", "N", "Al", "N", "Al", "N", "Al", "N"], "positions_A": [[0.002, 1.793, 1.246], [0.033, 1.813, 3.148], [1.548, 0.897, 3.778], [1.564, 0.885, 0.68], [0.007, 1.793, 6.286], [0.006, 1.79, 8.163], [1.551, 0.892, 8.849], [1.552, 0.896, 5.675], [-1.556, 4.477, 1.284], [-1.556, 4.476, 3.182], [-0.009, 3.578, 3.79], [-0.037, 3.58, 0.662], [-1.553, 4.478, 6.282], [-1.584, 4.462, 8.172], [-0.005, 3.582, 8.836], [-0.003, 3.581, 5.686], [3.097, 1.796, 1.275], [3.066, 1.817, 3.161], [4.653, 0.906, 3.799], [4.638, 0.927, 0.67], [3.093, 1.795, 6.297], [3.096, 1.828, 8.185], [4.654, 0.898, 8.834], [4.65, 0.897, 5.747], [1.556, 4.471, 1.285], [1.552, 4.438, 3.223], [3.108, 3.58, 3.8], [3.139, 3.563, 0.621], [1.552, 4.469, 6.295], [1.583, 4.455, 8.19], [3.107, 3.581, 8.82], [3.103, 3.579, 5.686], [0.005, 1.792, 11.403], [0.036, 1.813, 13.304], [1.571, 0.886, 13.881], [1.551, 0.894, 10.812], [-1.559, 4.472, 11.381], [-1.561, 4.471, 13.279], [-0.005, 3.601, 13.894], [-0.034, 3.561, 10.789], [3.101, 1.804, 11.371], [3.069, 1.828, 13.259], [4.636, 0.895, 13.903], [4.658, 0.935, 10.793], [1.567, 4.467, 11.378], [1.565, 4.433, 13.319], [3.111, 3.58, 13.93], [3.144, 3.562, 10.712], [0.016, 1.797, 16.508], [-0.0, 1.791, 18.614], [1.569, 0.883, 19.049], [1.678, 0.826, 15.759], [-0.003, 1.79, 21.501], [-0.001, 1.79, 23.415], [1.566, 0.886, 23.981], [1.562, 0.887, 20.933], [-1.539, 4.486, 16.449], [-1.546, 4.482, 18.372], [-0.002, 3.606, 19.047], [-0.0, 3.723, 15.768], [-1.561, 4.472, 21.517], [-1.565, 4.469, 23.396], [-0.0, 3.599, 23.984], [-0.002, 3.597, 20.931], [3.096, 1.784, 16.463], [3.096, 1.786, 18.38], [4.63, 0.883, 19.04], [4.534, 0.83, 15.832], [3.101, 1.8, 21.514], [3.102, 1.805, 23.394], [4.637, 0.886, 23.984], [4.638, 0.887, 20.927], [1.542, 4.476, 16.457], [1.543, 4.477, 18.376], [3.101, 3.583, 18.978], [3.106, 3.581, 15.857], [1.558, 4.473, 21.514], [1.563, 4.469, 23.394], [3.101, 3.581, 24.026], [3.101, 3.582, 20.878], [0.001, 1.789, 26.582], [0.002, 1.789, 28.688], [1.573, 0.881, 29.125], [1.673, 0.825, 25.852], [-1.541, 4.483, 26.531], [-1.546, 4.482, 28.448], [-0.004, 3.605, 29.119], [0.001, 3.72, 25.856], [3.101, 1.778, 26.533], [3.1, 1.783, 28.452], [4.632, 0.886, 29.123], [4.532, 0.824, 25.856], [1.541, 4.482, 26.537], [1.546, 4.48, 28.46], [3.106, 3.58, 29.056], [3.101, 3.581, 25.944]]}, "run_times": ["r²SCAN+rVV10 relaxation of a strained layer in VASP, 2 runs (32 atoms): 1,155 to 1,158 s each on 16 vCPUs (AMD EPYC, Intel Xeon).", "r²SCAN and HSE06 levels of a strained layer in VASP, 2 runs (32 atoms): 778 to 995 s each on 16 vCPUs (AMD EPYC).", "r²SCAN levels of a strained layer, without and with spin–orbit coupling, in VASP, 2 runs (32 atoms): 345 to 772 s each on 16 vCPUs (AMD EPYC, Intel Xeon).", "r²SCAN relaxation of the superlattice in VASP, 2 runs (96 atoms): 494 to 892 s each on 60 vCPUs (AMD EPYC)."]}